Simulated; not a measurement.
{"formula": "Nb3Fe8Ir", "space_group": "P3m1", "property": "magnetic moments under pressure", "method": {"name": "r²SCAN, from cells of slightly less and more volume with the shape and atoms relaxed, at 0 K", "program": "dft", "known_error": "In our tests of r²SCAN on three strongly magnetic metals, the net moment's fall with pressure was within 12% of the measured one in two of them, but three times too small in YFe₂, and in 29 crystals whose d ln m/d ln V was 1 or more, another meta-GGA found no magnetic order in half, and typically differed by a factor of two in the rest."}, "notes": ["The values leave out spin–orbit coupling.", "The remaining notes are on the crystal's structure and ground state.", "r²SCAN puts the magnetic metals Cr, Fe and Co too low in energy beside many of their compounds, so one that has been made can seem unstable, most of all where that element is among its competing phases.", "r²SCAN can give a metal moments that are too large, or that the real one lacks, and can choose the wrong order."], "caution": "The crystal's structure or ground state is in some doubt; see the notes after the results.", "values": {"log_moment_slope_with_log_volume": 1.08, "hydrostatic_bulk_modulus_GPa": 175}, "structure": {"cell": {"a": 4.837, "c": 7.9}, "sites": [["Nb", "1a", 0, 0, 0], ["Nb", "1a", 0, 0, 0.3917], ["Nb", "1b", "1/3", "2/3", 0.5354], ["Fe", "1c", "2/3", "1/3", 0.452], ["Fe", "1c", "2/3", "1/3", 0.9533], ["Fe", "3d", 0.497, 0.503, 0.2038], ["Fe", "3d", 0.835, 0.165, 0.7039], ["Ir", "1b", "1/3", "2/3", 0.9035]], "relaxed_in": "r²SCAN", "starting_structure": "a calculated one from the Alexandria database"}, "ground_state": {"method": "r²SCAN", "program": "dft", "energy_above_hull_meV_per_atom": 94, "magnetic_order": "ferrimagnetic"}, "notes_on_the_results": {"notes": ["With 2% less and more volume (steps of 0.02 in ln V), and the shape and atoms relaxed, in the same magnetic order, the pressure changes by +3.67 and −3.32 GPa, which is a bulk modulus of 175 GPa. Each 1% of volume changes a by 0.32% and c by 0.36%.", "The integral of the spin density's size, which is 2.01 μB per atom, changes by −2.32% when squeezed and by +1.99% when stretched, so d ln m/d ln V is 1.08. The net moment changes by −0.557 and +0.707 μB per formula unit.", "The remaining notes are on the crystal's structure and ground state.", "Another structure of this formula, one from OQMD in space group R3m, lies 11 meV per atom below the crystal."]}, "run_times": {"this_property": ["r²SCAN relaxation in a fixed cell, 5 runs (12 atoms, 700 k-points, spin-polarised): from 42 s (3 steps) to 3.2 min (4 steps) on 16 vCPUs (Intel Xeon), summing to 8.1 min."]}}